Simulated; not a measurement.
{"property": "XPS core-level shifts at a defect", "host": "fluorite CaF₂", "formula": "CaF2", "space_group": "Fm-3m", "defect": "a vacancy of F next to a vacancy of F", "symbol": "v_F–v_F(0)", "charge": 0, "series": ["Core-level shifts of the host's atoms around native defects in fluorite CaF₂"], "method": "Every value is calculated by DFT, and not measured, in the plane-wave PAW program VASP 6.6.1. The cell has 120 sites, on a lattice from r²SCAN in our DFT code, with one mean-value k-point, a cutoff of 410 eV and the PAW files Ca_sv and F. The start is the lowest state of this charge in an earlier search of many sites, shapes and spins, in r²SCAN and HSE06. Its relaxation is in the meta-GGA r²SCAN, as a closed shell. That state's bonds, charges and core levels are used to choose at most three atoms, within 5.5 Å of the defect. On that structure, r²SCAN, the screened hybrid HSE06 and the GGA PBEsol give each one's binding energy as the difference of two total energies (ΔSCF), without and with a whole core hole. Its electron leaves the cell, the valence electrons relax, and the atoms and the other core electrons are held. The hole has no spin, and there is no spin–orbit coupling. Such an energy holds a constant of the PAW file, so only its shift is given, from a reference in the same supercell. Our own code aligns each cell with the perfect one by its far atoms' core levels, and takes out the potential of a charged defect's images, as Kumagai and Oba's point charges (Phys. Rev. B 89, 195205) in the crystal's calculated static permittivity. Bader charges are from critic2, with the smooth valence density summed in the whole density's basins, so they can differ from all-electron ones. The warm-ups start from neutral atoms' density, which in a charged cell draws a harmless warning from VASP's mixer (BRMIX).", "definitions": "A positive shift is to a higher binding energy. It's that between two peaks of one sample, with one Fermi level, in the limit of few defects. A defect that moves the Fermi level also moves all the peaks together, which isn't counted. A charged defect's own potential is counted, with no screening by free carriers or by a nearby defect of the other sign. The initial-state part is from the Kohn–Sham core level in the ground state, and the screening part is the rest, which is negative where the electrons screen the hole better than at the reference. The final state is the one that an SCF with a closed shell reached, and there are no satellites, widths or intensities. Few atoms lie beside a dilute defect, so a shift doesn't show that its peak could be seen. A small v is a vacancy.", "lab_check": "This method missed its lab check, whose mark was a mean miss of 25%. On 36 shifts of a host's atom with one or two known bonds changed, r²SCAN's mean miss was 0.63 eV, or 56% of the measured shifts' mean size (59% in HSE06 and 52% in PBEsol). Of the 34 that were measured at 0.3 eV or more, it gave 33 the right sign and 1 almost no shift, but it gave the smaller shift of Si–H in silicon the wrong sign. All are lines of O, C, Si, Ge or As, so no metal's line was checked, and none was measured at a lone defect in a bulk crystal. They are of the same bond at a surface, at an interface or in a film, where its strain, screening and charge differ. Our shift was too large in 13 of the 14 where our defect was charged (mostly O–H), and too small in 15 of the 22 where it was neutral. On 6 shifts between two forms of a guest, mostly in heavily doped or implanted samples, r²SCAN's mean miss was 2.55 eV (89%), with every sign right. Most of that miss is from two shifts in SiO₂ between forms of opposite charge, which it made about 2.5 times too large.", "known_error": "In our tests in r²SCAN, a cell about twice as large moved 35 shifts at 16 charged defects by a mean 0.02 eV (1.5% of their mean size) and at most 0.08, and 12 shifts at 6 neutral ones by a mean 0.04 eV (6%) and at most 0.15, at a deep defect in silicon. A cutoff of 600 eV with harder PAW files for the light elements moved 20 shifts by a mean 0.01 eV (0.7%). Like atoms' core levels in the perfect cells differ by up to 0.04 eV, and mostly by under 0.01, so a shift of under 0.1 eV means little. Searching 61 defects again, with three times the random moves, found a lower state at 7 of their 183 stable charges (4%).", "notes": ["In r²SCAN 0.70 electrons lie in Bader basins with no nucleus, in the vacancy or in bonds, and no atom's charge counts them."], "lines": [{"line": "Ca 2p", "atom": "Ca5", "which": "the Ca whose bonds the defect changes most, or one of several such, which is on or near a site of its own, 2.4 Å from the nearest part of the defect", "neighbours_in_r²SCAN": "6 F at 2.34 to 2.35 Å", "Bader_charge_in_r²SCAN_e": 1.45, "against": "the line of Ca in the perfect crystal", "note": "With the hole the lowest empty level lies only 0.12 eV in PBEsol above the highest filled one, at this k-point. So some charge may have fallen towards that hole, or another final state may lie close by, and this shift is less sure.", "shift_eV": {"r²SCAN": -1.7, "HSE06": -1.77, "PBEsol": -1.44}, "agreement_between_methods": "The three methods agree on the sign. They span 0.33 eV, or 20% of their mean size.", "parts_in_r²SCAN_eV": {"initial_state": -0.29, "screening": -1.41}, "alignment_and_images_included_in_r²SCAN_eV": -0.08, "reference_sites_in_r²SCAN": [{"neighbours": "8 F at 2.35 Å", "Bader_charge_e": 1.69}]}, {"line": "F 1s", "atom": "F7", "which": "of the F at and around the defect, the one with the largest initial-state shift, which is on or near a site of its own, 2.6 Å from the nearest part of the defect", "neighbours_in_r²SCAN": "4 Ca at 2.33 to 2.41 Å", "Bader_charge_in_r²SCAN_e": -0.87, "against": "the line of F in the perfect crystal", "note": "With the hole the far atoms feel only part of the charge that they do of a hole in the perfect crystal (66% in r²SCAN, 67% in HSE06 and 67% in PBEsol). So some charge may have fallen towards that hole, or another final state may lie close by, and this shift is less sure.", "shift_eV": {"r²SCAN": -0.25, "HSE06": -0.25, "PBEsol": -0.24}, "agreement_between_methods": "The three methods agree on the sign. They span 0.01 eV, or 4% of their mean size.", "parts_in_r²SCAN_eV": {"initial_state": 0.11, "screening": -0.36}, "alignment_and_images_included_in_r²SCAN_eV": -0.08, "reference_sites_in_r²SCAN": [{"neighbours": "4 Ca at 2.35 Å", "Bader_charge_e": -0.85}]}], "structure_in_r²SCAN": {"shape": "A 4-fold site of F is empty. A 4-fold site of F is empty. The two empty sites are 2.72 Å apart.", "largest_force_eV_per_Å": 0.03, "triplet_above_the_closed_shell_at_this_structure_and_k_point_eV": 0.43, "nearest_and_most_shifted_atoms": {"columns": "atom, x, y and z (Å from the defect's middle), Bader charge (e), and initial-state shift (eV; Ca 2p and F 1s) from its own site in the perfect crystal, or for one of the defect's own atoms from its reference", "rows": ["Ca1 2.699 1.388 -1.384 +1.64 +0.03", "Ca2 2.699 -1.385 1.389 +1.64 +0.03", "Ca3 -2.700 1.385 -1.388 +1.64 +0.03", "Ca4 -2.699 -1.389 1.385 +1.64 +0.03", "Ca5 0.001 1.418 1.419 +1.45 -0.29", "Ca6 0.000 -1.418 -1.418 +1.45 -0.29", "F7 -3.965 -0.001 0.000 -0.87 +0.11", "F8 3.967 0.000 0.001 -0.87 +0.11", "F9 -1.380 0.029 2.716 -0.87 +0.03", "F10 -1.380 2.717 0.028 -0.87 +0.03", "F11 1.379 -0.029 -2.716 -0.87 +0.03", "F12 1.380 -2.718 -0.028 -0.87 +0.03", "F13 -1.379 -2.718 -0.029 -0.87 +0.03", "F14 1.379 2.719 0.030 -0.87 +0.03", "F15 -1.379 -0.029 -2.719 -0.87 +0.02", "F16 1.379 0.030 2.721 -0.87 +0.02", "F17 1.355 -2.724 2.725 -0.85 +0.05", "F18 -1.356 2.724 -2.725 -0.85 +0.05", "F19 -1.356 -2.726 2.725 -0.85 +0.05", "F20 1.357 2.726 -2.726 -0.85 +0.05"]}, "primitive_cell_Å": ["2.7193 -2.7193 0.0000", "-2.7193 0.0000 -2.7193", "2.7193 2.7193 0.0000"], "supercell_matrix": [[-4, -3, -1], [-2, 2, 1], [-2, -3, -4]], "nearest_image_Å": 12.8}, "run_times": ["r²SCAN relaxation in VASP, with core levels and a triplet's single point (118 atoms): 376 s on 16 vCPUs (AMD EPYC).", "r²SCAN relaxation of the perfect cell in VASP, with core levels (120 atoms): 213 s on 16 vCPUs (AMD EPYC).", "r²SCAN single point in VASP, and its Bader charges in critic2, 2 runs (118 to 120 atoms): 225 to 274 s each on 16 vCPUs (AMD EPYC, Intel Xeon).", "r²SCAN single points without a core hole and with each, in VASP, from a semilocal warm-up, 3 runs (118 to 120 atoms): 444 to 1,772 s each on 16 vCPUs (AMD EPYC, Intel Xeon).", "HSE06 single point without a core hole, in VASP, from a semilocal warm-up, 2 runs (118 to 120 atoms): 788 to 981 s each on 16 vCPUs (AMD EPYC, Intel Xeon).", "HSE06 single point with a core hole, in VASP, from a semilocal warm-up, 4 runs (118 to 120 atoms): 547 to 1,040 s each on 16 vCPUs (AMD EPYC, Intel Xeon).", "PBEsol single points without a core hole and with each, in VASP, from a semilocal warm-up, 3 runs (118 to 120 atoms): 162 to 656 s each on 16 vCPUs (AMD EPYC, Intel Xeon).", "PBEsol single point without a core hole, in VASP, from a semilocal warm-up (120 atoms): 163 s on 16 vCPUs (AMD EPYC)."]}